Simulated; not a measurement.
{"formula": "Tl3Cd2I7", "space_group": "Pbam", "property": "refractive index and optical absorption", "method": {"name": "r²SCAN+rVV10 by independent particles, moved to HSE06's gap, without excitons, local fields, phonons or spin–orbit coupling", "program": "dft", "known_error": "In our tests on 54 crystals with direct gaps over 1.2 eV, it missed the refractive index measured below the gap by 3% on average, while Abbe numbers were about a quarter too high, and absorption near the edge was often only half the measured."}, "notes": ["If p, d or f levels of Tl and I form a band edge, spin–orbit coupling mixes them, which can brighten a weak or forbidden transition, though not one that parity forbids, and can shrink the spread between polarisations.", "The onsets share the error of HSE06's gap. In our tests on 150 semiconductors to which it gave 1 to 4 eV, HSE06 missed the measured gap by 0.3 eV on average, and was up to about 1 eV too narrow in ionic ones.", "In our tests on five halides of Tl or Pb, HSE06's gap with the coupling was 0.4 to 1.0 eV narrower than the measured one.", "Coordinates of k are in the reciprocal axes of the conventional cell.", "The remaining notes are on the crystal's structure and ground state.", "Without spin–orbit coupling, the gap in r²SCAN+rVV10 of a halide of Tl or Pb is typically about 10% too narrow.", "With spin–orbit coupling a gap in r²SCAN+rVV10 is usually too narrow, so it needn't be nearer the real one than the gap without."], "caution": "Some of these results are doubtful; see the notes after them.", "values": {"refractive_index_at_long_wavelengths": 2.33, "electronic_permittivity": 5.43, "refractive_index_at_589_nm": 2.48, "refractive_index_at_589_nm_by_polarisation": {"along a": 2.46, "along b": 2.5, "along c": 2.47}, "birefringence_at_long_wavelengths": 0.029, "birefringence_at_589_nm": 0.038, "abbe_number": null, "onset_of_direct_absorption_at_1_per_μm_eV": 3.1, "onset_above_band_gap_eV": 0.74, "onset_of_direct_absorption_at_10_per_μm_eV": 3.78, "direct_absorption_at_589_nm_per_μm": 0, "efficiency_of_an_ideal_solar_cell_0.5_μm_thick_by_direct_absorption_percent": 2.8}, "structure": {"cell": {"a": 13.508, "b": 14.867, "c": 4.533}, "sites": [["Tl", "2a", 0, 0, 0], ["Tl", "4g", 0.1129, 0.3546, 0], ["Cd", "4h", 0.2253, 0.6051, 0.5], ["I", "2d", 0, 0.5, 0.5], ["I", "4g", 0.1513, 0.6989, 0], ["I", "4h", 0.075, 0.1802, 0.5], ["I", "4h", 0.2011, 0.9306, 0.5]], "relaxed_in": "r²SCAN+rVV10", "starting_structure": "a calculated one from the Materials Project"}, "ground_state": {"method": "r²SCAN+rVV10", "program": "dft", "energy_above_hull_meV_per_atom": 12, "magnetic_order": "none"}, "notes_on_the_results": {"notes": ["Every transition is moved up by 0.41 eV, which makes the least direct gap 2.59 eV, as in HSE06. The band gap in HSE06 is 2.36 eV, and without phonons nothing is absorbed between the two.", "The transition across r²SCAN+rVV10's least direct gap, at a point near k = (0, 0.11, 0), is forbidden or nearly so: its Kane energy 2|p|²/m is under 0.01 eV. The first transition at that point whose mean Kane energy is 1 eV or more lies 0.52 eV higher.", "Direct absorption that is under 1 per μm, but can still matter in a thick piece, begins at the least direct gap of 2.59 eV.", "Some polarisation reaches 1 per μm at 3.08 eV, and at 3.33 eV all of them do, a spread of 0.25 eV. By axis, it is first reached at 3.08 eV along a, 3.09 eV along b and 3.33 eV along c.", "Up to 10 eV, the mean ε₂, smoothed by 0.1 eV, has a peak of 11 at 5.0 eV.", "The mean index rises by 0.1288 from 656 to 486 nm, for an Abbe number of 11.5, which doesn't count, since the crystal absorbs at or near those wavelengths.", "Sunlight (AM1.5G) offers 8.0 mA/cm² above the band gap of 2.36 eV, of which a film 500 nm thick on a mirror, with no reflection at its front, absorbs 1.5 by direct transitions. With only the radiative loss of a perfect absorber with that gap, a film's efficiency would be 2.8%.", "Spin–orbit coupling, which is left out, narrows the least direct gap by 0.14 eV, and may move the onsets by as much.", "The remaining notes are on the crystal's structure and ground state.", "The ground state's band edges weren't searched for again with spin–orbit coupling, so its gap with that may be too wide."]}, "run_times": {"this_property": ["HSE06 single point with band energies (24 atoms, 10 k-points, bands at 6 k-points): 38 s on 32 vCPUs (Intel Xeon).", "r²SCAN+rVV10 single point with independent-particle optics (24 atoms, 20 k-points, 10-point k-mesh for the optics, 351 bands, k·p interpolation between the k-points): 3.2 min on 4 vCPUs (AMD EPYC).", "r²SCAN+rVV10 single point with independent-particle optics (24 atoms, 20 k-points, 1 k-point for the optics, 51 empty bands): 22 s on 16 vCPUs (AMD EPYC).", "Together these used 39 vCPU-minutes."]}}